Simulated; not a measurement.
{"title": "First ligand exchange, on α-cristobalite SiO₂(101) with 4.9 single silanols per nm²: ZnCl₂ binds at O–H and loses Cl as HCl", "sort": "first ligand exchange", "process": "Steps of this sort occur in a precursor's half-cycle of atomic layer deposition. These molecules and this surface are one of many combinations that were calculated for comparison, and need not be a working process.", "equation": "O–H* + ZnCl₂ → O–ZnCl* + HCl", "notation": "A star marks what is bound to the surface.", "surface": "α-cristobalite SiO₂(101) with 4.9 single silanols per nm²", "molecules": ["ZnCl₂, zinc dichloride", "HCl, hydrogen chloride"], "series": [{"series": "on several surfaces: ZnCl₂ binds at X–H and loses Cl as HCl", "what_changes": "the surface", "here": "α-cristobalite SiO₂(101) with 4.9 single silanols per nm²"}, {"series": "on α-cristobalite SiO₂(101) with 4.9 single silanols per nm²: MCl₂ binds at O–H and loses Cl as HCl", "what_changes": "the central atom M", "here": "Zn"}, {"series": "on α-cristobalite SiO₂(101) with 4.9 single silanols per nm²: ZnL₂ binds at O–H and loses L as HL", "what_changes": "the ligand L", "here": "Cl"}], "method": {"slab": "The slab was cut from the bulk crystal, with two sheets of tetrahedra. Its lowest layers are held at the bulk's places, and their cut bonds are capped with H. Its top was annealed with the learned potential PET-MAD-S 1.6, and r²SCAN+rVV10 then chose among several forms. The cell has r²SCAN+rVV10's own lattice constants. For this record DFT relaxed all but the 40 held atoms of the slab's 112 (Si₃₂H₁₆O₆₄), in a periodic cell of 12.86 by 12.86 Å at 99° (1.63 nm²) that is 25 Å high. Any DFT that went into making the slab beforehand, as for its lattice constants, was done in our DFT code, another plane-wave PAW code.", "dft": "Plane-wave PAW DFT in VASP 6.6.1, with a cutoff of 500 eV, the Γ point alone, Gaussian smearing of 0.01 eV and a dipole correction. Each gas is one molecule in a box, at the same cutoff. The PAW datasets are VASP's Cl_h, H_GW, O_GW_new, Si and Zn_GW, whose projectors are applied in real space on slabs. Structures were converged on r²SCAN+rVV10's own forces, to 0.03 eV/Å unless a doubt says otherwise, by our optimiser, in which a learned potential only chooses the next point. Each energy is then a single point from a fresh start, with its total moment held at a whole number. Where a closed shell on a slab had orbitals that polarise easily, or a narrow gap, a start with opposed moments was tried too, and a triplet if that won, if the gap was narrow or, in r²SCAN+rVV10, if one atom had filled and empty levels close together. A molecule with a small gap was tried at other total moments. Other methods began from r²SCAN+rVV10's moments, and on a slab kept an open shell's total. The lowest state is given, and that search can miss a lower one. The values in HSE06-D3(BJ), rev-vdW-DF2 and RPBE are such single points on r²SCAN+rVV10's structures, and not those methods' own minima or saddles. RPBE has no dispersion term, so can put a state that dispersion binds, as it does a large adsorbed molecule, far too high. Short launches in RPBE start each run, seed its spins, and print the charges of r²SCAN+rVV10's orbitals, which they then hold still. Their energies and forces, of which VASP can warn, aren't used.", "search": "Paths were searched with the potential PET-MAD (PET-MAD-S 1.6, learned from r²SCAN without spin), with D3(BJ) added. From 16 choices of reacting atoms it relaxed 206 poses with the bonds half made, tried to climb from 32 of them to saddles, and drove the bonds from 20 other starts, and found 44 paths, repeats included. The choices were of these sorts: at an OH bonded to one Si, with that group's own hydrogen; at an OH bonded to one Si, with the proton of a neighbour, an OH bonded to one Si; at an OH bonded to one Si, with that group's own hydrogen, from a start that also touches an OH bonded to one Si. A second learned potential made 172 further searches for saddles and relaxed 200 poses of the adsorbed gas. The path that is given began as the second potential's proposal. 9 of the lowest paths were then tried in DFT. Each saddle has a negative curvature in DFT, and was followed down on both sides. A lower path, or another reaction altogether, may exist. Any barrier between the gas and the path's start wasn't searched for in DFT.", "clusters": "A value “on a cluster” is the slab's in HSE06-D3(BJ), plus the named method's less HSE06-D3(BJ)'s on H12Cl2O3Si3Zn, which is cut from each structure around the reacting atoms, with H on its 9 cut bonds. A gas is its own cluster. Those runs are PySCF's, all-electron and scalar-relativistic (X2C), with density fitting and no counterpoise correction. The functionals are in x2c-TZVPPall with added diffuse functions, and the VV10 and rVV10 terms are evaluated on densities that were converged without them. CCSD(T) is on restricted Hartree–Fock orbitals in x2c-TZVPPall, with a frozen core, and without the empty natural orbitals that MP2 and HSE06 hardly fill. MP2 adds those orbitals and the step to x2c-QZVPPall with diffuse functions, without extrapolating. Whatever the cluster leaves out, such as most of a molecule's binding by dispersion, stays the hybrid's. As a test of the cut, the change from r²SCAN+rVV10 to HSE06-D3(BJ) in the barrier differs by 0.01 eV between cluster and slab, or 1% of that value. In six other cases, ωB97M-V's values on a cluster lay a mean 0.07 eV (6%) from its values on the whole slab in our DFT code, mostly binding more, and 0.19 eV (25%) for one adsorption.", "zero_point_terms": "They are harmonic, from the vibrations of 9 atoms at and around the reacting bonds, with all the others held. Each is for r²SCAN+rVV10's own states, and needn't suit a method whose value is between others. DFT's are from central differences of 0.03 Å, which soften the turning of an X–H, so that a free H₂'s or HF's reads up to about 200i cm⁻¹. "}, "known_errors": ["This sort of step missed our check against measurements. Against 4 measured apparent activation energies, of silanes with silica's OH and of water with Al–CH₃, with zero-point terms added, r²SCAN+rVV10 was off by 0.27 eV on average (31% of their mean size), and too low in 2. On the same structures the error was 0.26 eV (30%) in HSE06-D3(BJ), 0.28 eV (33%) in rev-vdW-DF2, 0.48 eV (56%) in RPBE. Of 5 differences over 0.3 eV between those cases, r²SCAN+rVV10 had the right sign in 3, and was off by 0.45 eV (55%) on average. One reference was measured in supercritical CO₂, and one is our slope through two measured rates. No barrier of a metal precursor, or on a nitride, was checked. As a rough test of energies, one molecule's ligand exchanges in r²SCAN+rVV10 released this share of a whole cycle's measured heat, which includes the film's condensation: 72% for Al₂O₃. These checks, and any counts of repeated searches, are from calculations in our DFT code, another code. On our DFT code's structures for 81 cases, VASP's barriers and energies differed from that code's by a mean 0.016 eV in r²SCAN+rVV10 (1.4% of their mean size), by 0.009 eV or less in HSE06-D3(BJ) and RPBE (under 1%), and by 0.031 eV in rev-vdW-DF2 (3%). In the 38 quickest of 64 cases that were repeated whole, r²SCAN+rVV10's values differed by a median 0.013 eV (1%). But three of those searches ended with another path or site, and had values up to fourfold, or 1.5 eV, apart.", "In 97 random steps of this kind, searched with one potential, a second search with twice the tries found a path more than 0.1 eV lower, or one with no barrier, in 16, where barriers averaged 0.9 eV. Three slower ones hadn't ended, and neither search can find a mechanism that wasn't among its routes.", "In our DFT code, a finer k-mesh moved barriers and reaction energies by under 0.01 eV on average (under 1%), and by 0.17 eV at most.", "Energies are electronic ones, extrapolated to no smearing, with no zero-point, thermal or entropy terms and no spin–orbit coupling. They hold for this slab and coverage, and the slab's size wasn't varied for this case."], "reacting_bonds": {"site_and_mechanism": "at an OH bonded to one Si, with the proton of a neighbour, an OH bonded to one Si", "bonds_to_form": ["H109–Cl114", "Zn113–O98"], "bonds_to_break": ["O105–H109"], "pairs_that_the_search_drew_together": ["H102–O105"], "bonds_free_to_break_or_stay": ["Zn113–Cl114", "O98–H102"]}, "outcome": "One saddle was found on the path. The path's largest rise is from the adsorbed complex to the products apart.", "values": [{"quantity": "barrier", "definition": "The energy of the saddle less that of the adsorbed complex. The path itself starts 0.15 eV above the latter, and no barrier between those two was calculated.", "eV": {"r²SCAN+rVV10": 0.82, "CCSD(T) on a cluster": 0.95, "HSE06-D3(BJ)": 0.88, "rev-vdW-DF2": 0.76, "RPBE": 0.85, "ωB97M-V on a cluster": 0.94}, "agreement": "The slab's 3 methods with dispersion span 0.12 eV, or 15% of r²SCAN+rVV10's value.", "zero_point_term_to_add_eV": {"r²SCAN+rVV10": -0.09}}, {"quantity": "saddle's energy from the gas", "definition": "The energy of the saddle less that of the reactants apart. It's negative where the saddle lies below the gas's level.", "eV": {"r²SCAN+rVV10": -0.58, "CCSD(T) on a cluster": -0.54, "HSE06-D3(BJ)": -0.48, "rev-vdW-DF2": -0.33, "RPBE": 0.5, "ωB97M-V on a cluster": -0.43}, "agreement": "The slab's 3 methods with dispersion agree on the sign, and span 0.25 eV, or 43% of r²SCAN+rVV10's value. RPBE, without dispersion, has the opposite sign to r²SCAN+rVV10.", "zero_point_term_to_add_eV": {"r²SCAN+rVV10": -0.05}}, {"quantity": "reverse barrier", "definition": "The energy of the saddle less that of the path's end.", "eV": {"r²SCAN+rVV10": 0.08, "CCSD(T) on a cluster": 0.16, "HSE06-D3(BJ)": 0.1, "rev-vdW-DF2": 0.09, "RPBE": 0.13, "ωB97M-V on a cluster": 0.12}, "agreement": "The slab's 3 methods with dispersion span 0.02 eV.", "zero_point_term_to_add_eV": {"r²SCAN+rVV10": 0.01}}, {"quantity": "largest rise", "definition": "Each method's own largest rise from one state to a later one, between the reactants and the products, among the states that it calculated. In r²SCAN+rVV10 it's from the adsorbed complex to the products apart.", "eV": {"r²SCAN+rVV10": 1.47, "CCSD(T) on a cluster": 1.38, "HSE06-D3(BJ)": 1.44, "rev-vdW-DF2": 1.3, "RPBE": 0.95, "ωB97M-V on a cluster": 1.41}, "agreement": "The slab's 3 methods with dispersion span 0.17 eV, or 12% of r²SCAN+rVV10's value.", "zero_point_term_to_add_eV": {"r²SCAN+rVV10": -0.16}}, {"quantity": "adsorption energy", "definition": "The energy of the adsorbed complex less that of the reactants apart. It's negative where the gas binds, before it reacts. Places near the reacting sites were searched, and DFT also began from the lowest pose of a separate search over the whole face.", "eV": {"r²SCAN+rVV10": -1.4, "CCSD(T) on a cluster": -1.49, "HSE06-D3(BJ)": -1.36, "rev-vdW-DF2": -1.09, "RPBE": -0.35, "ωB97M-V on a cluster": -1.37}, "agreement": "The slab's 3 methods with dispersion agree on the sign, and span 0.31 eV, or 22% of r²SCAN+rVV10's value. RPBE, without dispersion, has the same sign as r²SCAN+rVV10.", "zero_point_term_to_add_eV": {"r²SCAN+rVV10": 0.04}}, {"quantity": "reaction energy", "definition": "The energy of the products apart less that of the reactants apart. It's negative where the step releases energy. The surface after was relaxed from this path's end, and may not be in its lowest form.", "eV": {"r²SCAN+rVV10": 0.07, "CCSD(T) on a cluster": -0.11, "HSE06-D3(BJ)": 0.08, "rev-vdW-DF2": 0.21, "RPBE": 0.6, "ωB97M-V on a cluster": 0.04}, "agreement": "The slab's 3 methods with dispersion agree on the sign, and span 0.14 eV. RPBE, without dispersion, has the same sign as r²SCAN+rVV10. CCSD(T) on a cluster has the opposite sign to r²SCAN+rVV10.", "zero_point_term_to_add_eV": {"r²SCAN+rVV10": -0.12}}, {"quantity": "reaction energy before anything leaves", "definition": "The energy of the path's end less that of the reactants apart.", "eV": {"r²SCAN+rVV10": -0.66, "CCSD(T) on a cluster": -0.7, "HSE06-D3(BJ)": -0.59, "rev-vdW-DF2": -0.41, "RPBE": 0.37, "ωB97M-V on a cluster": -0.55}, "agreement": "The slab's 3 methods with dispersion agree on the sign, and span 0.25 eV, or 38% of r²SCAN+rVV10's value. RPBE, without dispersion, has the opposite sign to r²SCAN+rVV10.", "zero_point_term_to_add_eV": {"r²SCAN+rVV10": -0.06}}, {"quantity": "desorption energy of what leaves", "definition": "The energy of the products apart less that of the path's end. It includes the surface's relaxation afterwards, and no barrier to it was searched for.", "eV": {"r²SCAN+rVV10": 0.73, "CCSD(T) on a cluster": 0.59, "HSE06-D3(BJ)": 0.67, "rev-vdW-DF2": 0.63, "RPBE": 0.23, "ωB97M-V on a cluster": 0.59}, "agreement": "The slab's 3 methods with dispersion agree on the sign, and span 0.10 eV, or 14% of r²SCAN+rVV10's value. RPBE, without dispersion, has the same sign as r²SCAN+rVV10.", "zero_point_term_to_add_eV": {"r²SCAN+rVV10": -0.06}}], "rate_constants": {"about": "log₁₀ of rates in s⁻¹ over one saddle at one site, by harmonic transition-state theory. Each takes its method's energies, and r²SCAN+rVV10's quantum vibrations of the atoms that the zero-point terms cover, with those under 50 cm⁻¹ raised to that. The spread is that of the methods with dispersion. It isn't the whole error, since tunnelling, other paths, anharmonic motion and the other atoms' entropy are left out. None is given where a barrier is too low for the theory, or from a molecule that the method binds by under 3kT. They haven't been checked against measurements, and aren't rates of growth or etching.", "tables": [{"of": "From the gas over the saddle. It's for a free site and an ideal gas at 1 Torr, and holds while adsorbed molecules mostly desorb again. None is given where they would mostly fill the site. The products lie above this saddle, so the whole step can be far slower.", "rates": [{"celsius": 200, "log10_per_second": {"r²SCAN+rVV10": null, "CCSD(T) on a cluster": null, "HSE06-D3(BJ)": null, "rev-vdW-DF2": 4.5, "RPBE": -4.3, "ωB97M-V on a cluster": null}}, {"celsius": 300, "log10_per_second": {"r²SCAN+rVV10": null, "CCSD(T) on a cluster": null, "HSE06-D3(BJ)": null, "rev-vdW-DF2": 3.8, "RPBE": -3.4, "ωB97M-V on a cluster": null}}, {"celsius": 400, "log10_per_second": {"r²SCAN+rVV10": null, "CCSD(T) on a cluster": null, "HSE06-D3(BJ)": 4.6, "rev-vdW-DF2": 3.4, "RPBE": -2.8, "ωB97M-V on a cluster": 4.2}}]}, {"of": "From the adsorbed complex over the saddle. The molecule can desorb instead, so this doesn't rank gases by how readily they react. The products lie above this saddle, so the whole step can be far slower.", "rates": [{"celsius": 100, "log10_per_second": {"r²SCAN+rVV10": 2.2, "CCSD(T) on a cluster": 0.5, "HSE06-D3(BJ)": 1.4, "rev-vdW-DF2": 3.0, "RPBE": 1.8, "ωB97M-V on a cluster": 0.5}, "spread_in_decades": 2.5}, {"celsius": 200, "log10_per_second": {"r²SCAN+rVV10": 4.3, "CCSD(T) on a cluster": 2.9, "HSE06-D3(BJ)": 3.7, "rev-vdW-DF2": 4.9, "RPBE": 3.9, "ωB97M-V on a cluster": 2.9}, "spread_in_decades": 2.0}, {"celsius": 300, "log10_per_second": {"r²SCAN+rVV10": 5.6, "CCSD(T) on a cluster": 4.5, "HSE06-D3(BJ)": 5.1, "rev-vdW-DF2": 6.1, "RPBE": 5.3, "ωB97M-V on a cluster": 4.5}, "spread_in_decades": 1.6}, {"celsius": 400, "log10_per_second": {"r²SCAN+rVV10": 6.5, "CCSD(T) on a cluster": 5.6, "HSE06-D3(BJ)": 6.1, "rev-vdW-DF2": 7.0, "RPBE": 6.3, "ωB97M-V on a cluster": 5.6}, "spread_in_decades": 1.4}]}, {"of": "Backwards from the path's end over the saddle. The molecule can desorb instead, so this doesn't rank gases by how readily they react.", "rates": [{"celsius": 100, "log10_per_second": {"r²SCAN+rVV10": 11.1, "CCSD(T) on a cluster": 10.0, "HSE06-D3(BJ)": 10.7, "rev-vdW-DF2": 11.0, "RPBE": 10.4, "ωB97M-V on a cluster": 10.5}, "spread_in_decades": 1.1}, {"celsius": 200, "log10_per_second": {"r²SCAN+rVV10": 11.3, "CCSD(T) on a cluster": 10.5, "HSE06-D3(BJ)": 11.1, "rev-vdW-DF2": 11.2, "RPBE": 10.8, "ωB97M-V on a cluster": 10.9}, "spread_in_decades": 0.8}, {"celsius": 300, "log10_per_second": {"r²SCAN+rVV10": 11.5, "CCSD(T) on a cluster": 10.8, "HSE06-D3(BJ)": 11.3, "rev-vdW-DF2": 11.4, "RPBE": 11.0, "ωB97M-V on a cluster": 11.1}, "spread_in_decades": 0.7}, {"celsius": 400, "log10_per_second": {"r²SCAN+rVV10": 11.6, "CCSD(T) on a cluster": 11.0, "HSE06-D3(BJ)": 11.4, "rev-vdW-DF2": 11.5, "RPBE": null, "ωB97M-V on a cluster": 11.3}, "spread_in_decades": 0.6}]}]}, "notes": ["A separate search over sites and conformers found no product of this equation alone that lies more than 0.05 eV below this path's.", "DFT's first path began at -0.65 eV from the reactants apart in r²SCAN+rVV10, had no saddle, and left the barrier unknown. It then tried the proposed paths that have saddles. This record gives the second path. The first's last energy is +0.07 eV.", "HSE06-D3(BJ)'s exact exchange is on VASP's coarser grid (PRECFOCK = Fast). "], "states": {"about": "All of these are r²SCAN+rVV10's, unless a key names another method. An atom's number is its place in the cell, and a bonded neighbour is any atom within about 1.3 times the sum of the covalent radii, which at a saddle can be a mere contact. Energies count from the surface before the step, with any arriving gas far away. An imaginary wavenumber is from DFT's curvature along a direction that the optimiser's model gave, so its size is roughly a lower limit. Stiff vibrations are the harmonic ones above 1300 cm⁻¹, of the atoms around the reacting bonds alone. A slab's gap and edges are those of the whole thin slab at its k-points, surface states and underside included, so they aren't the material's own. Where a molecule has no bound empty level, its LUMO is a state of its box. The dipole is the whole cell's, and is positive where its positive end is on top. Bader's charges are from VASP's smooth valence density, in basins that critic2 found, and in tests lay up to 0.23 e from those of our DFT code (about 6% of Si's, and 10% of H's). ", "in_order": [{"state": "the surface before the step", "is": "a minimum", "lengths_Å": {"O105–H109": 0.96, "H102–O105": 2.31, "O98–H102": 0.97}, "stiff_vibrations_per_cm": [3705, 3773], "bonded_neighbours_Å": {"O98": "H102 0.97, Si74 1.63", "H102": "O98 0.97", "O105": "H109 0.96, Si81 1.63", "H109": "O105 0.96"}, "bader_charges_e": {"O98": -1.49, "H102": 0.69, "O105": -1.47, "H109": 0.68}, "gap_eV": {"r²SCAN+rVV10": 6.71, "HSE06-D3(BJ)": 7.75}, "band_edges_from_the_vacuum_eV": {"r²SCAN+rVV10": {"highest_filled": -8.31, "lowest_empty": -1.59}, "HSE06-D3(BJ)": {"highest_filled": -9.19, "lowest_empty": -1.44}}, "dipole_e_Å": -0.1}, {"state": "the arriving gas", "is": "a molecule of ZnCl₂", "lengths_Å": {"Zn113–Cl114": 2.06}, "bonded_neighbours_Å": {"Zn113": "Cl114 2.06, Cl115 2.06", "Cl114": "Zn113 2.06"}, "bader_charges_e": {"Zn113": 1.06, "Cl114": -0.53}, "homo_lumo_gap_eV": {"r²SCAN+rVV10": 5.9, "HSE06-D3(BJ)": 6.79}}, {"state": "the adsorbed complex", "is": "a minimum off the path, the lowest that was found with the gas whole, which may lie at another site", "energy_eV": -1.4, "lengths_Å": {"Zn113–Cl114": 2.16, "Zn113–O105": 2.12, "Zn113–O98": 2.16}, "stiff_vibrations_per_cm": [3598, 3694], "bonded_neighbours_Å": {"O98": "H102 0.97, Si74 1.66, Zn113 2.16", "O105": "H109 0.98, Si81 1.66, Zn113 2.12", "Zn113": "O105 2.12, O98 2.16, Cl115 2.16, Cl114 2.16", "Cl114": "Zn113 2.16"}, "bader_charges_e": {"O98": -1.45, "O105": -1.46, "Zn113": 1.22, "Cl114": -0.62, "sum over the atoms from the gas": -0.03}, "gap_eV": {"r²SCAN+rVV10": 5.79, "HSE06-D3(BJ)": 6.69}, "dipole_e_Å": -0.64, "other_bonds_since_the_reactants": "O105–Zn113 formed"}, {"state": "the path's start", "is": "a minimum", "energy_eV": -1.25, "lengths_Å": {"H109–Cl114": 2.15, "Zn113–O98": 2.13, "O105–H109": 0.98, "H102–O105": 2.13, "Zn113–Cl114": 2.16, "O98–H102": 0.98}, "other_bonds_since_the_reactants": "O106–Zn113 formed"}, {"state": "the saddle", "is": "a saddle", "energy_eV": -0.58, "lengths_Å": {"H109–Cl114": 1.63, "Zn113–O98": 1.88, "O105–H109": 1.15, "H102–O105": 0.99, "Zn113–Cl114": 2.29, "O98–H102": 2.23}, "angles_deg": {"O105–H109–Cl114": 170, "Zn113–Cl114–H109": 94, "Cl114–Zn113–O98": 105, "H102–O98–Zn113": 104}, "stiff_vibrations_per_cm": [1305, 1586, 3464], "bonded_neighbours_Å": {"O98": "Si74 1.59, Zn113 1.88", "H102": "O105 0.99", "O105": "H102 0.99, H109 1.15, Si81 1.71", "H109": "O105 1.15, Cl114 1.63", "Zn113": "O98 1.88, O106 2.20, Cl115 2.20, Cl114 2.29", "Cl114": "H109 1.63, Zn113 2.29"}, "bader_charges_e": {"O98": -1.5, "H102": 0.71, "O105": -1.42, "H109": 0.59, "Zn113": 1.25, "Cl114": -0.57}, "gap_eV": {"r²SCAN+rVV10": 5.68, "HSE06-D3(BJ)": 6.6}, "dipole_e_Å": -0.49, "other_bonds_since_the_reactants": "O106–Zn113 formed"}, {"state": "the path's end", "is": "a minimum", "energy_eV": -0.66, "lengths_Å": {"H109–Cl114": 1.4, "Zn113–O98": 1.82, "O105–H109": 1.46, "H102–O105": 0.97, "Zn113–Cl114": 2.41, "O98–H102": 3.49}, "stiff_vibrations_per_cm": [1587, 3658], "bonded_neighbours_Å": {"O98": "Si74 1.57, Zn113 1.82", "H102": "O105 0.97", "O105": "H102 0.97, Si81 1.66", "H109": "Cl114 1.40", "Zn113": "O98 1.82, O106 2.16, Cl115 2.18, Cl114 2.41", "Cl114": "H109 1.40, Zn113 2.41"}, "bader_charges_e": {"O98": -1.5, "H102": 0.71, "O105": -1.45, "H109": 0.49, "Zn113": 1.26, "Cl114": -0.47}, "gap_eV": {"r²SCAN+rVV10": 5.77, "HSE06-D3(BJ)": 6.8}, "dipole_e_Å": -0.26, "other_bonds_since_the_reactants": "O106–Zn113 formed"}, {"state": "the surface after the step", "is": "a minimum", "lengths_Å": {"Zn113–O98": 1.8, "H102–O105": 0.96, "O98–H102": 3.07}, "stiff_vibrations_per_cm": [3815], "bonded_neighbours_Å": {"O98": "Si74 1.59, Zn113 1.80", "H102": "O105 0.96", "O105": "H102 0.96, Si81 1.61", "Zn113": "O98 1.80, O106 2.14, Cl115 2.13"}, "bader_charges_e": {"O98": -1.46, "H102": 0.68, "O105": -1.47, "Zn113": 1.25}, "gap_eV": {"r²SCAN+rVV10": 5.79, "HSE06-D3(BJ)": 6.91}, "band_edges_from_the_vacuum_eV": {"r²SCAN+rVV10": {"highest_filled": -7.89, "lowest_empty": -2.11}, "HSE06-D3(BJ)": {"highest_filled": -8.76, "lowest_empty": -1.85}}, "dipole_e_Å": -0.13, "other_bonds_since_the_reactants": "O106–Zn113 formed"}, {"state": "the leaving gas", "is": "a molecule of HCl", "lengths_Å": {"H109–Cl114": 1.28}, "stiff_vibrations_per_cm": [2971], "bonded_neighbours_Å": {"H109": "Cl114 1.28", "Cl114": "H109 1.28"}, "bader_charges_e": {"H109": 0.28, "Cl114": -0.28}, "homo_lumo_gap_eV": {"r²SCAN+rVV10": 7.8, "HSE06-D3(BJ)": 8.31}}]}, "structures": {"about": "Positions in Å of the reacting groups and the atoms that hold them, with the vacuum along +z. The slab is periodic in its plane, so two bonded atoms may be printed a cell apart. The minima and saddles are r²SCAN+rVV10's.", "the path's start": "Si74 1.26 10.65 12.36; Si81 5.02 12.32 12.76; O98 1.68 11.27 13.85; H102 2.63 11.10 14.06; O105 4.71 11.54 14.15; O106 0.92 14.72 14.14; H109 4.44 12.06 14.92; Zn113 1.20 12.85 15.20; Cl114 3.08 13.09 16.24; Cl115 -0.88 12.55 15.73", "the saddle": "Si74 1.29 10.66 12.42; Si81 5.02 12.33 12.67; O98 1.72 11.30 13.81; H102 3.91 10.96 14.07; O105 4.65 11.61 14.18; O106 1.12 14.71 14.17; H109 4.19 12.29 14.98; Zn113 1.32 12.68 15.01; Cl114 3.30 13.11 16.08; Cl115 -0.61 12.99 16.01", "the path's end": "Si74 1.20 10.62 12.39; Si81 5.06 12.23 12.73; O98 1.37 11.31 13.80; H102 4.75 10.54 14.20; O105 4.83 11.51 14.21; O106 1.16 14.69 14.20; H109 3.90 12.10 15.18; Zn113 1.01 12.67 14.96; Cl114 3.11 12.72 16.14; Cl115 -0.70 13.25 16.18"}, "run_times": ["search for the step's paths with the learned potential PET-MAD and D3(BJ) (115 atoms): 3,270 s on 16 vCPUs (Intel Xeon).", "first guesses at the step's saddles with the learned potential PET-MAD and D3(BJ) (115 atoms): 486 s on 16 vCPUs (AMD EPYC).", "searches for saddles and their ends with a learned potential, and not DFT, 3 runs (115 atoms): 30 to 103 s each on one shared H100.", "relaxations with a learned potential, and not DFT, 2 runs (113 to 115 atoms): 28 to 43 s each on one shared H100.", "checks of the proposed structures with the learned potential PET-MAD and D3(BJ), 2 runs (115 atoms): 39 to 401 s each on 8 vCPUs (AMD EPYC).", "search for the lowest product with the learned potential PET-MAD and D3(BJ) (115 atoms): 664 s on 16 vCPUs (AMD EPYC).", "single points of a molecule or a capped cluster in HSE06-D3(BJ), ωB97M-V, r²SCAN+rVV10, in a triple-zeta basis, in PySCF, 7 runs (2 to 21 atoms): 8 to 261 s each on 8 vCPUs (AMD EPYC, Intel Xeon).", "CCSD(T) of a molecule or a capped cluster in a triple-zeta basis, with MP2 in a quadruple-zeta one, in PySCF, 3 runs (2 to 18 atoms): 6 to 232 s each on 8 vCPUs (AMD EPYC).", "CCSD(T) of a molecule or a capped cluster in a triple-zeta basis, with MP2 in a quadruple-zeta one, in PySCF, in which at least one calculation stopped for want of memory, 3 runs (21 atoms): 71 to 80 s each on 16 vCPUs (Intel Xeon).", "CCSD(T) of a molecule or a capped cluster in a triple-zeta basis, with MP2 in a quadruple-zeta one, in PySCF, 3 runs (21 atoms): 1,357 to 1,849 s each on 32 vCPUs (Intel Xeon).", "CCSD(T) of a molecule or a capped cluster in a triple-zeta basis, with MP2 in a quadruple-zeta one, in PySCF (19 atoms): 1,584 s on 16 vCPUs (AMD EPYC)."]}